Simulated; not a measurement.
{"step": "CH3C(N)NH2* → CH3C(N)NH* + H*", "face": "CoAl(110)", "about": "Part of a network of reactions for the thermal atomic layer deposition of CoAl on itself. The slab was cut from the crystal at rev-vdW-DF2's lattice (a = 2.839 Å), and is 6.2 Å thick, with its lowest 50% of atoms held and Al and Co outermost. It's the face that NiAl and RhAl have lowest in rev-vdW-DF2, and its surface energy is 5% above that of CoAl's own lowest, (210), at the middle of the film's range of chemical potentials. In rev-vdW-DF2's tests of this slab with Cl, CO and an adatom, a finer k-mesh than the energies' moved an energy of adsorption by up to 0.02 eV (0.8%), a wider cell (where the site was the same) by 0.006 eV (0.3%), and more held layers by 0.04 eV (1.9%), where the percentages are of those energies' mean size. The clean slab has no moment in rev-vdW-DF2, but r²SCAN+rVV10 has a magnetic state that is 41 meV an atom lower, which isn't used.", "method": "Plane-wave PAW DFT in our DFT code. rev-vdW-DF2 made the structures and vibrations, from starts that learned potentials proposed, and r²SCAN+rVV10, optB88-vdW and RPBE are single points on those structures. optB88-vdW is close kin to rev-vdW-DF2, so their agreement shows little, and RPBE has no dispersion, so it binds large fragments too weakly. A star marks what is adsorbed. Each fragment is alone in its cell on a clean face, where a film that grows is crowded and rough. Energies are electronic, with no zero-point energy unless they say so. The slab is Al32Co32, with its lowest 32 atoms held, in a cell of 0.91 nm² by 22.5 Å, with a dipole correction. Its k-mesh is 2×2 shifted for structures and 3×3 shifted for energies, which are extrapolated from a Gaussian smearing of 0.2 eV. Each energy had a search for lower electronic states. rev-vdW-DF2's also tested for a magnet, and the other methods have spin only where it found one. Wavenumbers are with the slab held still, so by the reduced mass the stretch of a bond to one of its atoms is too low, by up to about half where that atom is much the lighter. Reactants and products are each at their lowest found, and apart, from runs that aren't among those timed here. Atoms count as bonded within 1.22 times the sum of their covalent radii plus 0.1 Å, and hollows of different stacking aren't told apart.", "search": "The learned potential PET-MAD began 18 scans and 40 guesses with the bonds half made, and refined the lowest, which it also tried at 24 other places. Another learned potential climbed from 32 copies of the lowest tops. DFT tried 3 of the lowest paths, and a lower one may exist. Moves between sites and conformers are taken to be faster than the step. One calculator jumped between all these structures, which is the likely cause of any warning on its trajectory's energy.", "known_errors": ["Against 15 barriers of small molecules on Ru, Rh, Ir and NiAl, derived from measurements (three are those of functionals that match molecular beams, one of them RPBE), the mean absolute error was 0.41 eV (46% of the mean size) in rev-vdW-DF2, 0.50 (55%) in r²SCAN+rVV10, 0.35 (39%) in optB88-vdW and 0.16 (18%) in RPBE. On average rev-vdW-DF2 put the 7 from the gas 0.56 eV (77%) too low, the 5 splittings on the surface 0.29 eV (31%) too low and the 3 recombinations 0.28 eV (22%) too high. In rev-vdW-DF2, 29 differences between them of over 0.2 eV (0.87 on average) were 58% off, and 86% had the right sign. So rev-vdW-DF2 missed our pass mark (0.2 eV and 25%, with differences under 50% off and 85% right in sign). RPBE met it. Trends between faces are barely tested. No measured case had a halogen, a precursor or a large ligand, or was on Mo or a silicide.", "A random 162 steps were searched again on PET-MAD alone, about three times as hard and from another seed. In rev-vdW-DF2 its top was over 0.1 eV lower (about 14% of a typical barrier) in 24, and that much higher in 11. Only 10 of the lower ones were converged saddles that lead to the products, and those were at most 0.5 eV lower.", "As a test of the program alone, VASP made r²SCAN+rVV10 single points on the same structures for 1099 steps of smaller fragments without spin. Its barriers differed from our DFT code's by a mean 0.004 eV (0.6% of their mean size), and by at most 0.03."], "outcome": "The top is a saddle that was converged on DFT's forces, with a negative curvature along its mode. DFT relaxations from its two sides gave the structures before and after it. Those could stop at 0.05 eV/Å, so either may be a shelf and no true minimum.", "top_above_the_reactants_eV": {"rev-vdW-DF2": 0.97, "r²SCAN+rVV10": 1.03, "optB88-vdW": 1.0, "RPBE": 1.04, "range": "0.07 eV, 7% of their mean size (0.06 eV without RPBE)"}, "reaction_energy_eV": {"rev-vdW-DF2": -0.33, "r²SCAN+rVV10": -0.47, "optB88-vdW": -0.31, "RPBE": -0.22, "range": "0.25 eV, 75% of their mean size (0.16 eV without RPBE)", "signs": "agree"}, "rates": {"about": "By transition-state theory, at kT/h over the highest in free energy of the top and the two sides, with no tunnelling, diffusion or count of equivalent paths. Where two fragments meet, a constant is per site, and is to be multiplied by both coverages. The adsorbate's atoms vibrate harmonically on a rigid slab, with imaginary modes and those under 50 cm⁻¹ raised to that, which understates the entropy of what is loosely bound.", "°C": [200, 300, 400], "forward": {"rev-vdW-DF2_zero_point_change_to_the_top_eV": -0.2, "rev-vdW-DF2_prefactor_over_the_top_at_300_°C_per_s": "1.1e+13", "log10_rate_constant_per_s": {"rev-vdW-DF2": [4.8, 6.3, 7.4], "r²SCAN+rVV10": [4.1, 5.7, 6.9], "optB88-vdW": [4.5, 6.0, 7.1], "RPBE": [4.1, 5.7, 6.8], "range": [0.7, 0.6, 0.6], "range_without_RPBE": [0.7, 0.6, 0.5]}}, "backward": {"rev-vdW-DF2_zero_point_change_to_the_top_eV": -0.04, "rev-vdW-DF2_prefactor_over_the_top_at_300_°C_per_s": "8.1e+12", "log10_rate_constant_per_s": {"rev-vdW-DF2": [-0.5, 1.8, 3.5], "r²SCAN+rVV10": [-2.7, 0.1, 2.0], "optB88-vdW": [-0.5, 1.8, 3.5], "RPBE": [-0.1, 2.2, 3.9], "range": [2.6, 2.1, 1.9], "range_without_RPBE": [2.2, 1.7, 1.5]}}}, "in_rev-vdW-DF2": {"apart": {"CH3C(N)NH2*": "C to 1 Co; N to 1 Al and 2 Co; N to 1 Al", "CH3C(N)NH*": "C to 1 Co; N to 1 Al and 2 Co; N to 1 Al and 1 Co", "H*": "H to 2 Co"}, "along_the_path": {"before": {"eV_against_the_top_on_the_structures_mesh": -0.97, "parting_N7–H8_Å": 1.03, "bonded": "C to 1 Co; N to 1 Al and 2 Co; N to 1 Al"}, "top": {"eV_against_the_top_on_the_structures_mesh": 0.0, "parting_N7–H8_Å": 1.43, "bonded": "C to 1 Co; N to 1 Al and 2 Co; N to 1 Al; H to 1 Co"}, "after": {"eV_against_the_top_on_the_structures_mesh": -1.13, "parting_N7–H8_Å": 3.42, "bonded": "N to 1 Al and 2 Co; N to 1 Al; H to 2 Co"}}, "at_the_top": {"bonds_to_the_slab_Å": {"C5–Co(s)": [2.18], "N6–Al(s)": [1.85], "N6–Co(s)": [1.93, 1.97], "N7–Al(s)": [1.99], "H8–Co(s)": [1.77]}, "own_bonds_Å": {"C1–H2": 1.1, "C1–H3": 1.11, "C1–H4": 1.1, "C1–C5": 1.5, "C5–N6": 1.35, "C5–N7": 1.41, "N7–H9": 1.03}, "bader_charge_e": -1.42, "bader_charges_e": {"C1": 0.04, "H2": 0.02, "H3": 0.01, "H4": 0.02, "C5": 0.74, "N6": -1.43, "N7": -1.24, "H8": 0.05, "H9": 0.37}, "work_function_eV": {"clean": 5.0, "with_it": 4.15}, "d_band_centre_of_the_bonded_atoms_when_clean_eV": -0.72, "largest_move_of_a_slab_atom_Å": 0.27, "wavenumbers_cm-1": "1336i 111 138 203 240 277 353 367 510 555 611 646 876 967 978 1014 1103 1184 1237 1354 1381 1418 1436 2910 2997 3035 3356", "structure_Å": "C1 0.00 0.00 3.07; H2 -1.05 0.24 2.88; H3 0.32 0.55 3.97; H4 0.09 -1.08 3.27; C5 0.85 0.41 1.91; N6 0.49 1.41 1.06; N7 2.25 0.24 1.98; H8 2.63 1.46 1.35; H9 2.62 -0.12 2.87; Co(s) 0.28 -0.15 -0.12; Al(s) -0.82 2.25 0.05; Co(s) 1.86 2.07 -0.13; Al(s) 2.81 -0.32 0.15"}}, "run_times": ["a search for a fragment's poses with the learned potential PET-MAD (73 atoms): 349 s on 16 vCPUs (AMD EPYC).", "a search for a step's saddles with the learned potential PET-MAD (73 atoms): 771 s on 16 vCPUs (AMD EPYC).", "rev-vdW-DF2 search for a saddle and its ends in our DFT code, with the learned potential PET-MAD choosing the steps (73 atoms): 476 s on 16 vCPUs (AMD EPYC).", "rev-vdW-DF2 relaxation of a slab in our DFT code (64 atoms): 17 s on 16 vCPUs (AMD EPYC).", "rev-vdW-DF2 single point on a slab in our DFT code, with a search for lower electronic states, 3 runs (64 to 73 atoms): 11 to 1,045 s each on 16 vCPUs (AMD EPYC, Intel Xeon).", "r²SCAN+rVV10 single point on a slab in our DFT code, with a search for lower electronic states, 2 runs (64 to 73 atoms): 62 to 96 s each on 16 vCPUs (AMD EPYC).", "optB88-vdW single point on a slab in our DFT code, with a search for lower electronic states, 2 runs (64 to 73 atoms): 23 to 85 s each on 16 vCPUs (AMD EPYC, Intel Xeon).", "RPBE single point on a slab in our DFT code, with a search for lower electronic states, 2 runs (64 to 73 atoms): 15 to 33 s each on 16 vCPUs (AMD EPYC, Intel Xeon).", "searches for saddles and their ends with a learned potential, and not DFT (73 atoms): 17 s on one shared H100.", "rev-vdW-DF2 force constants of an adsorbate by finite differences in our DFT code, 2 runs (73 atoms): 281 to 799 s each on 16 vCPUs (AMD EPYC, Intel Xeon)."]}